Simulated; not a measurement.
{"material": "Ni₃Sn₄ with Bi on 6 of 12 Sn sites", "family": "alloyed compounds of solder joints and wire bonds", "design": {"compound": "Ni3Sn4", "pad_additive": "none", "pad_percent": 30, "solder_additive": "Bi", "solder_percent": 50}, "formula": "Ni3Sn2Bi2", "started_from": "a measured structure of the plain compound (Jeitschko and Jaberg, Acta Crystallographica B 38, 598, 1982; Crystallography Open Database 2106093)", "space_group_of_that_start": "C2/m", "method": "r²SCAN, at 0 K, with the cell and atoms relaxed and without spin–orbit coupling", "check_against_measurements": {"summary": "For plain compounds the change of volume passed its check against diffraction, where differences between two missed by 1.6 percentage points (root mean square, 106 crystals), or 2.1 for those of Fe and Co (19). So did an additive's effect on it in alloys without Fe or Co, missing by 0.8 in 10 series. The heat was compared with calorimetry on 52 crystals, and on 11 additions, whose effects it missed by 3.7 kJ for each mole of atoms, against a bar of 2.5, and the energy above rivals is unchecked.", "properties": {"change of volume": {"bar": "missed, with an error in an additive's effect of 1.01 percentage points in alloys with Fe or Co, the only ones that missed, against a bar of 1 and 1.7 for predicting no change", "least_change_taken_as_resolved": "2.2 percentage points"}, "heat of reaction": {"bar": "missed, with an error in a change of 11 kJ for each mole of atoms, against a bar of 8 and 27 for predicting no change", "least_change_taken_as_resolved": "11.1 kJ/mol of atoms"}}}, "warnings": "The compound is in the lowest of the ordered structures that were tried, which isn't always the one that is known, and it may form only when hot or under pressure. Most measured compounds of Cu, Ni, Fe and Co give out more heat than is calculated, so a positive heat needn't mean that one doesn't form. The rivals are the elements and a list of binary compounds, calculated in the same way, with no solid solutions or ternary compounds. Phonons aren't tested.", "volume_change_on_forming_from_the_solid_elements_percent": -15.54, "heat_of_formation_kJ_per_mole_of_atoms": -6.01, "energy_above_its_rivals_kJ_per_mole_of_atoms": 12.31, "rivals_lowest_mixture_by_shares_of_the_atoms": {"Bi": 0.286, "Ni3Sn2": 0.714}, "largest_move_of_an_atom_on_relaxing_angstrom": 0.18, "largest_strain_of_the_cells_shape_percent": 2.4, "passes_the_test_of_stability": false, "test_of_stability": "On relaxing, no atom moves by over 0.6 Å and the cell's shape strains by at most 12%. The crystal also lies at most 5 kJ for each mole of atoms above its rivals, or, if the compound without additives already lies above its own rivals, at most 5 kJ more than that.", "volume_cubic_angstrom_per_atom": 19.353, "density_g_per_cm3": 10.192, "structure_before_relaxing": {"cell_angstrom": [[6.2721, -2.0849, 0.0], [6.2721, 2.0849, 0.0], [-1.3873, 0.0, 5.1774]], "symbols": ["Ni", "Ni", "Ni", "Bi", "Sn", "Sn", "Bi"], "fractional_positions": [[-0.0, -0.0, -0.0], [0.2147, 0.2147, 0.3369], [0.7853, 0.7853, 0.6631], [0.1718, 0.1718, 0.8123], [0.8282, 0.8282, 0.1877], [0.4286, 0.4286, 0.6864], [0.5714, 0.5714, 0.3136]]}, "structure_after_relaxing": {"cell_angstrom": [[6.281, -2.0513, 0.0868], [6.281, 2.0513, 0.0868], [-1.3184, -0.0, 5.239]], "symbols": ["Ni", "Ni", "Ni", "Bi", "Sn", "Sn", "Bi"], "fractional_positions": [[-0.00891, -0.00891, -0.01513], [0.22912, 0.22912, 0.34299], [0.78496, 0.78496, 0.66467], [0.17265, 0.17265, 0.82061], [0.82966, 0.82966, 0.19167], [0.42145, 0.42145, 0.68933], [0.57108, 0.57108, 0.30586]]}, "additives_sites": "One ordered arrangement, the lowest that the learned potential PET-MAD found on relaxing candidates. It also gave the starting volume.", "unused_percentage": "Where the design's additive is \"none\", nothing is added, and the percentage beside it has no effect.", "run_times": ["search of arrangements with the learned potential PET-MAD (21 atoms): 82 s on 16 vCPUs (AMD EPYC).", "r²SCAN relaxation of the cell, 2 runs (7 atoms): 327 to 632 s each on 16 vCPUs (Intel Xeon).", "r²SCAN bands in the DFT code (7 atoms): 86 s on 16 vCPUs (Intel Xeon)."]}